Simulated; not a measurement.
{"material": "WS₂ on SnSb₂Te₄", "family": "stacked monolayers of unlike semiconductors", "design": {"first": "SnSb2Te4", "second": "WS2"}, "what": "The band offsets of one monolayer on another. The barrier for an electron is the second sheet's conduction edge less the first's, and for a hole the first's valence edge less the second's. Where a sheet's two faces are of different elements, the one named last faces the other sheet. A polar sheet's free structure may be given either way up. No sheet's stability was tested. Structures are Cartesian, in Å.", "method": "Each free sheet is relaxed in r²SCAN+rVV10 within its structure type, after a rough relaxation in PBEsol. Its band edges against the vacuum are HSE06's, with r²SCAN's shift by spin–orbit coupling. A slightly strained common cell, relaxed in r²SCAN+rVV10, adds the dipole that joining makes. It stands for a twisted or incommensurate stack, on which the spacing and binding depend. The sheets' mixing of states and screening of each other are left out, as are excitons, and an alloy is one ordered cell. All is in VASP, without spin polarisation.", "check_against_measurements": {"summary": "No barrier for electrons was scored against a measurement in this family. Five between dichalcogenides of Mo, W or Pt were missed by 0.07 eV on average (Baranowski 2017, Li 2021, Catanzaro 2023, Zhao 2024, Zhang 2025). The one that was found for another sheet, from MoS₂ into BN, is converted from two measurements for holes that disagree (Xing 2020, Huberich 2026), and the calculation is 1.3 eV under their mean. The barrier for holes failed its check, mostly through doubtful measurements that it missed by up to 2.8 eV, as from WSe₂ into SnS₂ (Zribi 2019). It was 0.4 to 0.5 eV too small into BN from three dichalcogenides (Ulstrup 2019, Sushko 2020, Magorrian 2022), and 0.4 too large from MoSe₂ into PbI₂ (Xiao 2020). From WS₂ into GaS it is 0.97 eV, against 0.58 for stoichiometric GaS and 0.92 for a sulphur-poor film (Lu 2021). The least change below is a guess from those misses. No binding energy was checked.", "properties": {"barrier for electrons": {"bar": "unchecked", "least_change_taken_as_resolved": "0.6 eV"}}, "failed": {"barrier for holes": "an error in a change of 1.12 eV, against a bar of 0.35 and 1.07 for predicting no change, mostly through three doubtful measurements among nine"}}, "first": {"name": "SnSb2Te4", "formula": "SnSb2Te4", "structure_type": "seven planes, like GeBi₂Te₄", "edges_against_the_facing_vacuum_eV": {"r2SCAN": {"valence": -5.018, "conduction": -4.162}, "HSE06": {"valence": -5.117, "conduction": -4.16}, "HSE06_with_spin_orbit_shift": {"valence": -5.003, "conduction": -4.419}}, "edges_in_this_cell's_zone": ["0.12 Å⁻¹ from Γ", "Γ"], "gap_eV": 0.585, "least_direct_gap_eV": 0.7, "vacuum_rise_from_far_to_facing_side_eV": 0.0, "before_relaxing": {"symbols": ["Sn", "Te", "Te", "Sb", "Sb", "Te", "Te"], "cell": [[4.36111, 0.0, 0.0], [-2.180555, 3.776832, 0.0], [0.0, 0.0, 25.060336]], "positions": [[0.0, 0.0, 12.530168], [0.0, 2.517888, 10.63714], [2.180555, 1.258944, 14.423196], [2.180555, 1.258944, 8.655442], [-0.0, 2.517888, 16.404894], [0.0, 0.0, 7.0], [0.0, 0.0, 18.060336]]}, "relaxed": {"symbols": ["Sn", "Te", "Te", "Sb", "Sb", "Te", "Te"], "cell": [[4.321106, 0.0, 0.0], [-2.160553, 3.742188, 0.0], [0.0, 0.0, 25.060537]], "positions": [[0.0, 0.0, 12.530268], [-0.0, 2.494792, 10.636823], [2.160553, 1.247396, 14.423714], [2.160553, 1.247396, 8.658553], [-0.0, 2.494792, 16.401983], [0.0, 0.0, 7.0], [0.0, 0.0, 18.060537]]}}, "second": {"name": "WS2", "formula": "WS2", "structure_type": "trigonal prisms, like MoS₂", "edges_against_the_facing_vacuum_eV": {"r2SCAN": {"valence": -5.894, "conduction": -3.929}, "HSE06": {"valence": -6.093, "conduction": -3.777}, "HSE06_with_spin_orbit_shift": {"valence": -5.878, "conduction": -3.834}}, "edges_in_this_cell's_zone": ["K", "K"], "gap_eV": 2.044, "least_direct_gap_eV": 2.044, "vacuum_rise_from_far_to_facing_side_eV": -0.0, "before_relaxing": {"symbols": ["S", "W", "S"], "cell": [[3.1702, 0.0, 0.0], [-1.5851, 2.745474, 0.0], [0.0, 0.0, 17.166287]], "positions": [[0.0, 1.830316, 7.0], [0.0, 0.0, 8.583144], [0.0, 1.830316, 10.166287]]}, "relaxed": {"symbols": ["S", "W", "S"], "cell": [[3.173337, 0.0, 0.0], [-1.586668, 2.74819, 0.0], [0.0, 0.0, 17.126216]], "positions": [[-0.0, 1.832127, 7.0], [-0.0, 0.0, 8.563108], [-0.0, 1.832127, 10.126216]]}}, "alignment": "type I, with both carriers lowest in SnSb₂Te₄", "barriers_from_first_into_second_eV": {"electron": 0.65, "hole": 0.81}, "stack": {"principal_strains": [[-0.0141, -0.0141], [0.0148, 0.0148]], "spacing_A": 3.507, "rigid_binding_meV_per_A2": 15.88, "rise_of_second_sheet_by_the_dipole_eV": 0.065, "before_relaxing": {"symbols": ["Sn", "Te", "Te", "Sb", "Sb", "Te", "Te", "Sn", "Te", "Te", "Sb", "Sb", "Te", "Te", "Sn", "Te", "Te", "Sb", "Sb", "Te", "Te", "Sn", "Te", "Te", "Sb", "Sb", "Te", "Te", "S", "W", "S", "S", "W", "S", "S", "W", "S", "S", "W", "S", "S", "W", "S", "S", "W", "S", "S", "W", "S"], "cell": [[8.519927, 0.0, 0.0], [-4.259963, 7.378473, 0.0], [0.0, 0.0, 31.678753]], "positions": [[0.0, 0.0, 12.530268], [0.0, 2.459491, 10.636823], [2.129982, 1.229745, 14.423714], [2.129982, 1.229745, 8.658553], [0.0, 2.459491, 16.401983], [0.0, 0.0, 7.0], [0.0, 0.0, 18.060537], [-2.129982, 3.689236, 12.530268], [-2.129982, 6.148727, 10.636823], [0.0, 4.918982, 14.423714], [0.0, 4.918982, 8.658553], [-2.129982, 6.148727, 16.401983], [-2.129982, 3.689236, 7.0], [-2.129982, 3.689236, 18.060537], [4.259963, 0.0, 12.530268], [4.259963, 2.459491, 10.636823], [6.389945, 1.229745, 14.423714], [6.389945, 1.229745, 8.658553], [4.259963, 2.459491, 16.401983], [4.259963, 0.0, 7.0], [4.259963, 0.0, 18.060537], [2.129982, 3.689236, 12.530268], [2.129982, 6.148727, 10.636823], [4.259964, 4.918982, 14.423714], [4.259964, 4.918982, 8.658553], [2.129982, 6.148727, 16.401983], [2.129982, 3.689236, 7.0], [2.129982, 3.689236, 18.060537], [4.569964, 2.62949, 24.678753], [5.17853, 4.38627, 23.115645], [4.569964, 2.62949, 21.552537], [0.918567, 6.845761, 24.678753], [5.787096, 1.224068, 23.115645], [0.918567, 6.845761, 21.552537], [1.527133, 3.683558, 24.678753], [2.135699, 5.440338, 23.115645], [1.527133, 3.683558, 21.552537], [2.135699, 0.521355, 24.678753], [2.744265, 2.278135, 23.115645], [2.135699, 0.521355, 21.552537], [-1.515698, 4.737626, 24.678753], [-0.907132, 6.494405, 23.115645], [-1.515698, 4.737626, 21.552537], [7.612795, 1.575423, 24.678753], [-0.298566, 3.332203, 23.115645], [7.612795, 1.575423, 21.552537], [3.961398, 5.791693, 24.678753], [0.31, 0.17, 23.115645], [3.961398, 5.791693, 21.552537]]}, "relaxed": {"symbols": ["Sn", "Te", "Te", "Sb", "Sb", "Te", "Te", "Sn", "Te", "Te", "Sb", "Sb", "Te", "Te", "Sn", "Te", "Te", "Sb", "Sb", "Te", "Te", "Sn", "Te", "Te", "Sb", "Sb", "Te", "Te", "S", "W", "S", "S", "W", "S", "S", "W", "S", "S", "W", "S", "S", "W", "S", "S", "W", "S", "S", "W", "S"], "cell": [[8.519927, 0.0, 0.0], [-4.259963, 7.378473, 0.0], [0.0, 0.0, 31.736459]], "positions": [[0.000104, 0.000305, 12.565016], [-1.1e-05, 2.459879, 10.676312], [2.128405, 1.227752, 14.454129], [2.130085, 1.229686, 8.676498], [-0.00243, 2.45523, 16.449682], [6.8e-05, -6.4e-05, 7.0], [0.003083, 0.0047, 18.135442], [6.390239, 3.689164, 12.563823], [-2.129333, 6.14867, 10.676737], [0.000619, 4.920366, 14.455954], [0.000219, 4.919183, 8.677366], [-2.130505, 6.151334, 16.452618], [6.390156, 3.689278, 7.000139], [6.382982, 3.679106, 18.131152], [4.259804, -0.000502, 12.564085], [4.260204, 2.459707, 10.676911], [6.393262, 1.229697, 14.453146], [6.390327, 1.229898, 8.676655], [4.26139, 2.460345, 16.445175], [4.260343, 0.000366, 7.000181], [4.249123, 0.006112, 18.127678], [2.130156, 3.68972, 12.564286], [2.129838, 6.148489, 10.676043], [4.25831, 4.919883, 14.454098], [4.259943, 4.919013, 8.676633], [2.132123, 6.149809, 16.448931], [2.130096, 3.68922, 7.000303], [2.145526, 3.688974, 18.116867], [4.568722, 2.627773, 24.726615], [5.178979, 4.385539, 23.18053], [4.567832, 2.629471, 21.627448], [0.919348, 6.84841, 24.732425], [5.787252, 1.224085, 23.180049], [0.926884, 6.839909, 21.64083], [1.527753, 3.68013, 24.736459], [2.137615, 5.438758, 23.190305], [1.518907, 3.685293, 21.6499], [2.132166, 0.521416, 24.725423], [2.742547, 2.276334, 23.181158], [2.136428, 0.52263, 21.624393], [-1.518173, 4.742495, 24.734672], [-0.906104, 6.497582, 23.183309], [-1.511044, 4.742346, 21.639912], [-0.908176, 1.570491, 24.729205], [-0.302037, 3.332831, 23.190289], [-0.908472, 1.580574, 21.630395], [3.966375, 5.792293, 24.728611], [0.309245, 0.169406, 23.175588], [3.95896, 5.785342, 21.631403]]}}, "run_times": ["r²SCAN+rVV10 relaxation of a free sheet in VASP, on 8×8 k-points (7 atoms): 630 s on 16 vCPUs (AMD EPYC).", "r²SCAN and HSE06 bands of a free sheet in VASP, on 12×12 k-points (7 atoms): 461 s on 16 vCPUs (AMD EPYC).", "r²SCAN bands of a free sheet with spin–orbit coupling in VASP, on 24×24 k-points (7 atoms): 1,059 s on 16 vCPUs (Intel Xeon).", "r²SCAN+rVV10 relaxation of a free sheet in VASP, on 10×10 k-points (3 atoms): 177 s on 16 vCPUs (AMD EPYC).", "r²SCAN and HSE06 bands of a free sheet in VASP, on 18×18 k-points (3 atoms): 328 s on 16 vCPUs (AMD EPYC).", "r²SCAN bands of a free sheet with spin–orbit coupling in VASP, on 36×36 k-points (3 atoms): 400 s on 16 vCPUs (AMD EPYC).", "r²SCAN+rVV10 search for the stack's spacing in VASP, on 3×3 k-points (49 atoms): 2,386 s on 16 vCPUs (AMD EPYC).", "r²SCAN+rVV10 relaxation of the stack in VASP, on 3×3 k-points (49 atoms): 2,194 s on 16 vCPUs (AMD EPYC).", "r²SCAN+rVV10 energy and dipole of the stack in VASP, on 3×3 k-points (49 atoms): 1,304 s on 16 vCPUs (AMD EPYC).", "r²SCAN+rVV10 energy and dipole of the stack's lower sheet in VASP, on 3×3 k-points (28 atoms): 585 s on 16 vCPUs (AMD EPYC).", "r²SCAN+rVV10 energy and dipole of the stack's upper sheet in VASP, on 3×3 k-points (21 atoms): 659 s on 16 vCPUs (AMD EPYC)."]}